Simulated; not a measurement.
{"formula": "K3TlAs2", "space_group": "Ibam", "property": "orbital make-up of the electronic states", "method": {"name": "r²SCAN+rVV10, with Löwdin's projections of the states", "program": "our DFT code", "known_error": "In our tests on 61 crystals, our DFT code and VASP agreed within 0.05 eV on a centre and 1 point on a share nine times in ten, but another choice of orbitals often changes a share by 10 to 60% of itself, and typically moves a centre by 0.1 eV, or by 0.3 for an early metal's d and 0.7 for a metal's p."}, "notes": ["Our DFT code projects the states on free atoms' orbitals, made orthogonal by Löwdin's method, and our own script averages over energy, so counts and shares are approximate.", "A shell's centre is the mean energy of the middle 80% of its filled states, over all its element's atoms, and its marks are the means around their 10% and 90% points. Its count includes its share of the bonds, so a formally empty shell has one too.", "Energies are from the valence-band top, and states are counted down to −17 eV. A shell may have gaps between its marks, so its centre is a mean and needn't be a level. Weight in a distant band can pull a mark far out, and the centre too.", "The shares of the highest filled and the lowest empty state are means over any states that are degenerate with them. Those within 0.3 eV can differ, since a flatter band nearby can outweigh that state.", "These states are calculated without spin–orbit coupling, which would split Tl 6p.", "The remaining notes are on the crystal's structure and ground state.", "Without spin–orbit coupling, a narrow gap in r²SCAN+rVV10 of a compound of Sb, Te, Hg or Tl can be too wide as well as too narrow."], "caution": "Some of these results are doubtful; see the notes after them.", "values": {"filled_shells": {"K 3p": {"electrons_per_atom": 6.0, "centre_eV": -14.53, "lower_mark_eV": -14.7, "upper_mark_eV": -14.2}, "Tl 6s": {"electrons_per_atom": 1.3, "centre_eV": -6.0, "lower_mark_eV": -10.2, "upper_mark_eV": -5.1}, "Tl 6p": {"electrons_per_atom": 1.8, "centre_eV": null, "lower_mark_eV": null, "upper_mark_eV": -0.9}, "As 4s": {"electrons_per_atom": 1.7, "centre_eV": -9.27, "lower_mark_eV": -11.2, "upper_mark_eV": -6.4}, "As 4p": {"electrons_per_atom": 4.2, "centre_eV": -0.94, "lower_mark_eV": -3.5, "upper_mark_eV": -0.2}}, "shares_within_0.3_eV_of_the_valence_band_top_percent": {"As 4p": 92, "Tl 6p": 1, "the rest": 7}, "shares_within_0.3_eV_of_the_conduction_band_bottom_percent": {"As 4p": 28, "As 4s": 18, "Tl 6s": 4, "the rest": 49}, "shares_of_the_highest_filled_state_percent": {"As 4p": 95, "the rest": 5}, "shares_of_the_lowest_empty_state_percent": {"As 4s": 22, "As 4p": 16, "Tl 6s": 3, "the rest": 58}}, "structure": {"cell": {"a": 7.699, "b": 14.801, "c": 7.094}, "sites": [["K", "4a", 0, 0, 0.25], ["K", "8j", 0.2052, 0.3217, 0], ["Tl", "4b", 0.5, 0, 0.25], ["As", "8j", 0.1998, 0.6027, 0]], "relaxed_in": "r²SCAN+rVV10", "starting_structure": "a calculated one from the Alexandria database"}, "ground_state": {"method": "r²SCAN+rVV10", "program": "our DFT code", "energy_above_hull_meV_per_atom": 28, "magnetic_order": "none"}, "notes_on_the_results": {"notes": ["Part of Tl 6p lies far down, among the s bands, which pull its lower mark down to −10.1 eV, and can pull its centre too, which comes out at −3.58 eV, so neither is given as a value.", "The highest energy at which K 3p holds most of the states is −14.08 eV, and the next band begins 2.30 eV above that.", "The rest of the states lies in shells that aren't named, such as most elements' outer s, or in no orbital, as between the atoms. At the conduction-band bottom it is so large that the named shells are a poor description. Most metals' empty p shells aren't projected on, so their neighbours' counts and shares take in part of that weight."]}, "run_times": {"this_property": ["Our DFT code, r²SCAN+rVV10 single point with density of states (12 atoms, 5×5×5 k-mesh, 9×9×9 k-mesh for the density of states): 42 s on 16 vCPUs (Intel Xeon)."]}}